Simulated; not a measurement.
{"formula": "TlTcCl4", "space_group": "P-1", "property": "refractive index and optical absorption", "method": {"name": "r²SCAN+rVV10 by independent particles, moved to HSE06's gap, without excitons, local fields, phonons or spin–orbit coupling", "program": "dft", "known_error": "We have no test on magnets, and in our tests on 54 other crystals with direct gaps over 1.2 eV, it missed the refractive index measured below the gap by 3% on average."}, "notes": ["Spin–orbit coupling, which is left out, may change the gap and this spectrum.", "The onsets share the error of HSE06's gap. In our one test on a magnet of a 4d or 5d metal HSE06's gap was about 2 eV wider than the measured one, and in 44 magnetic insulators of 3d metals it missed by 0.7 eV on average.", "The remaining notes are on the crystal's structure and ground state.", "Without a U, the gap in r²SCAN+rVV10 of a compound with moments on an open d shell can be several times too narrow.", "r²SCAN+rVV10 can choose the wrong magnetic order, or give one to a crystal that really has none."], "values": {"refractive_index_at_long_wavelengths": 2.23, "electronic_permittivity": 4.95, "refractive_index_at_589_nm": 2.43, "refractive_index_at_589_nm_by_polarisation": {"nearly perpendicular to the bc plane": 2.25, "at 18° from c": 2.49, "at 44° from b": 2.53}, "birefringence_at_long_wavelengths": 0.156, "birefringence_at_589_nm": 0.279, "abbe_number": null, "onset_of_direct_absorption_at_1_per_μm_eV": 2.39, "onset_above_band_gap_eV": 0.13, "onset_of_direct_absorption_at_10_per_μm_eV": 2.49, "direct_absorption_at_589_nm_per_μm": 0, "efficiency_of_an_ideal_solar_cell_0.5_μm_thick_by_direct_absorption_percent": 13.6}, "structure": {"cell": {"a": 6.346, "b": 7.611, "c": 8.165, "alpha": 116.26, "beta": 97.57, "gamma": 108.95}, "sites": [["Tl", "2i", 0.0015, 0.2754, 0.0416], ["Tc", "2i", 0.007, 0.1418, 0.495], ["Cl", "2i", 0.2588, 0.7689, 0.3555], ["Cl", "2i", 0.2821, 0.0055, 0.7985], ["Cl", "2i", 0.2816, 0.2047, 0.3407], ["Cl", "2i", 0.301, 0.4351, 0.781]], "relaxed_in": "r²SCAN+rVV10", "starting_structure": "a calculated one from the Alexandria database"}, "ground_state": {"method": "r²SCAN+rVV10", "program": "dft", "energy_above_hull_meV_per_atom": 65, "magnetic_order": "antiferromagnetic"}, "notes_on_the_results": {"notes": ["Every transition is moved up by 1.04 eV, which makes the least direct gap 2.39 eV, as in HSE06. The band gap in HSE06 is 2.26 eV, and without phonons nothing is absorbed between the two.", "The transition across r²SCAN+rVV10's least direct gap is weak: its Kane energy 2|p|²/m is 0.09 eV, as a mean over polarisations. The first transition at that point whose mean Kane energy is 1 eV or more lies 2.11 eV higher.", "The polarisations' onsets lie close together: their spread, from where one reaches 1 per μm to where all do, is 0.04 eV.", "Up to 9 eV, the mean ε₂, smoothed by 0.1 eV, has peaks of 1.9 at 2.6 eV, 5.0 at 4.5 eV and 8.0 at 7.5 eV.", "The mean index rises by 0.1885 from 656 to 486 nm, for an Abbe number of 7.6, which doesn't count, since the crystal absorbs at or near those wavelengths.", "Sunlight (AM1.5G) offers 9.6 mA/cm² above the band gap of 2.26 eV, of which a film 500 nm thick on a mirror, with no reflection at its front, absorbs 7.6 by direct transitions. With only the radiative loss of a perfect absorber with that gap, a film's efficiency would be 13.6%.", "In a magnet one shift for all transitions is crude, and those within an ion's own shell, which colour many such crystals, are missing. Local fields would lower the index and the absorption most for light polarised perpendicular to its layers. In our tests on four layered semiconductors, that index less the one within the layers was 0.2 to 0.6 too high, so a large birefringence may be half the real one, and a small one many times too small or of the wrong sign. With Tl, spin–orbit coupling could lower the edge by anything from almost nothing to about 1.2 eV, and no value from this spectrum is corrected for that. If p, d or f levels of Tl form a band edge, spin–orbit coupling mixes them, which can brighten a weak or forbidden transition, though not one that parity forbids."]}, "run_times": {"this_property": ["HSE06 single point with band energies (24 atoms, 18 k-points, bands at 8 k-points, spin-polarised): 1.9 min on 32 vCPUs (Intel Xeon).", "r²SCAN+rVV10 single point with independent-particle optics (24 atoms, 75 k-points, 246 bands, k·p interpolation between the k-points, spin-polarised): 5.8 min on 16 vCPUs (Intel Xeon).", "r²SCAN+rVV10 single point with independent-particle optics (24 atoms, 75 k-points, 1 k-point for the optics, 57 empty bands, spin-polarised): 2.0 min on 16 vCPUs (Intel Xeon).", "Together these used 3.1 vCPU-hours."]}}